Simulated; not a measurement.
{"formula": "Ta4AlC3", "space_group": "P6_3/mmc", "property": "relaxed structure and ground state", "method": {"name": "r²SCANh", "program": "dft", "in_general": "The crystal is relaxed with density functional theory in a plane-wave PAW code, using r²SCANh, a hybrid of r²SCAN with a tenth of exact exchange, with spin. DFT starts from a learned potential's guess (PET-MAD or PET-OMat) where that lies near the starting structure, and from the starting structure too where the guess goes far. A few collinear magnetic orders are tried wherever a moment survives, and the relaxation keeps the starting symmetry unless such an order lowers it. All this is at 0 K, for perfectly ordered crystals, without zero-point energy, spin–orbit coupling, a Hubbard U or long-range dispersion forces. Here r²SCAN relaxes each crystal first and searches its magnetic orders. r²SCANh then relaxes it again on a coarser k-mesh, and its energy is corrected to the usual mesh by the change that r²SCAN shows between the two. That leaves an error of about 2 meV per atom in an insulator, and up to 20 in a metal. Where both functionals give a crystal no moments and a gap of over 0.15 eV, and r²SCAN shows that the coarser mesh displaces its structure, that is corrected in the same way.", "caveats": ["Two forms have this group. This is α, of the Ti₄AlN₃ type, and β is calculated apart."]}, "notes": ["r²SCANh began from r²SCAN's result, and ran on a coarser k-mesh. Its energy is corrected to the usual mesh by the change that r²SCAN shows between the two, which in a metal leaves it uncertain by 5 to 20 meV per atom."], "values": {"volume_Å3_per_atom": 12.72, "density_g_per_cm3": 12.84, "formation_energy_eV_per_atom": -0.693, "band_gap_eV": 0.0, "magnetic_order": "none"}, "structure": {"cell": {"a": 3.121, "c": 24.11}, "sites": [["Ta", "4e", 0, 0, 0.1573], ["Ta", "4f", "1/3", "2/3", 0.0553], ["Al", "2c", "1/3", "2/3", 0.25], ["C", "2a", 0, 0, 0], ["C", "4f", "1/3", "2/3", 0.6078]], "relaxed_in": "r²SCANh", "starting_structure": "a measured one from the Crystallography Open Database", "before_relaxation": {"space_group": "P6_3/mmc", "cell": {"a": 3.112, "c": 24.111}, "sites": [["Ta", "4e", 0, 0, 0.158], ["Ta", "4f", "1/3", "2/3", 0.0548], ["Al", "2c", "1/3", "2/3", 0.25], ["C", "2a", 0, 0, 0], ["C", "4f", "1/3", "2/3", 0.6079]]}}, "measured": ["Measured at an unlisted temperature: a = 3.112 Å and c = 24.111 Å (Etzkorn et al., Inorganic Chemistry, 2007; COD 4307746). The relaxed volume is 0.6% larger. In the measured cell, the relaxed fractional coordinates put every atom within 0.02 Å of its measured place."], "notes_on_the_results": {"notes": ["Relaxed Ta₄AlC₃: space group P6_3/mmc, 16 atoms in the primitive cell, 12.72 Å³ per atom, 12.84 g/cm³", "Neighbours: Ta1 has 3 C at 2.16 Å, 3 Al at 2.87 Å and 9 Ta (3 at 3.05 and 6 at 3.12 Å). Ta2 has 6 C (3 at 2.20 and 3 at 2.24 Å) and 12 Ta (3 at 3.05, 6 at 3.12 and 3 at 3.22 Å) [TaC₆ octahedron]. Al has 6 Ta at 2.87 Å and 6 Al at 3.12 Å [anticuboctahedron]. C1 has 6 Ta at 2.24 Å. C2 has 6 Ta (3 at 2.16 and 3 at 2.20 Å).", "Formation energy: −0.693 eV per atom, from bcc Ta (space group Im-3m), fcc Al (space group Fm-3m) and graphite (space group P6_3/mmc).", "Magnetism: no moments. No lower state with moments came from a search in r²SCAN, or from a start with high spins in r²SCANh.", "r²SCAN had relaxed the crystal to 12.78 Å³ per atom.", "Band gap (r²SCANh): none, so it is a metal."]}, "run_times": {"this_calculation": ["r²SCAN single point, 7 runs (16 atoms): from 6 s (64 k-points) to 54 s (242 k-points, spin-polarised, light settings) on 4 vCPUs, summing to 2.7 min.", "r²SCAN relaxation (16 atoms, 288 k-points, 6 steps): 35 s on 16 vCPUs (AMD EPYC).", "r²SCANh single point, 3 runs (16 atoms, 64 k-points): from 38 s to 2.0 min (spin-polarised) on 16 vCPUs, summing to 3.6 min.", "r²SCANh relaxation (16 atoms, 64 k-points, 5 steps): 87 s on 16 vCPUs (AMD EPYC).", "Together these used 1.7 vCPU-hours."]}}